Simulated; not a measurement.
{"formula": "SbPoCl", "space_group": "P3m1", "property": "refractive index and optical absorption", "method": {"name": "r²SCAN+rVV10 by independent particles, moved to HSE06's gap, without excitons, local fields, phonons or spin–orbit coupling", "program": "dft", "known_error": "In our test on PbTe, whose gap spin–orbit coupling nearly closes, this method falsely made it a solar cell of 28% efficiency."}, "notes": ["Local fields would lower the index and the absorption most for light polarised perpendicular to its layers. In our tests on four layered semiconductors, that index less the one within the layers was 0.2 to 0.6 too high, so a large birefringence may be half the real one, and a small one many times too small or of the wrong sign. If p, d or f levels of Sb and Po form a band edge, spin–orbit coupling mixes them, which can shrink the spread between polarisations.", "The onsets share the error of HSE06's gap. We have no test against measurement on compounds of Po or At, and in our tests on 56 of Tl, Pb or Bi, HSE06 without spin–orbit coupling missed the measured gap by 0.5 eV on average, and was usually too wide.", "The remaining notes are on the crystal's structure and ground state.", "Nearly all the compounds of Po from which the hull is built are copies of like elements' compounds, so a missing competing phase is likelier than usual.", "The ground state's two gaps alone don't show whether spin–orbit coupling has inverted the bands.", "Without spin–orbit coupling, the gap in r²SCAN+rVV10 of a compound of Pb, Bi or Po can be far wider than the real one, as it is in PbTe and Bi₂Te₃.", "With spin–orbit coupling a gap in r²SCAN+rVV10 is usually too narrow, unless the bands are inverted, so it needn't be nearer the real one than the gap without."], "caution": "Some of these results are doubtful; see the notes after them.", "values": {"refractive_index_at_long_wavelengths": 3.5, "electronic_permittivity": 12.3, "refractive_index_at_589_nm": 4.45, "refractive_index_at_589_nm_by_polarisation": {"across c": 4.8, "along c": 3.67}, "birefringence_at_long_wavelengths": 0.369, "birefringence_at_589_nm": 1.125, "abbe_number": null, "onset_of_direct_absorption_at_1_per_μm_eV": 1.41, "onset_above_band_gap_eV": 0.51, "onset_of_direct_absorption_at_10_per_μm_eV": 1.94, "direct_absorption_at_589_nm_per_μm": 15, "efficiency_of_an_ideal_solar_cell_0.5_μm_thick_by_direct_absorption_percent": 20.7}, "structure": {"cell": {"a": 4.222, "c": 6.151}, "sites": [["Sb", "1a", 0, 0, 0], ["Po", "1b", "1/3", "2/3", 0.2891], ["Cl", "1c", "2/3", "1/3", 0.7163]], "relaxed_in": "r²SCAN+rVV10", "starting_structure": "a guess, made by putting other elements into another crystal's structure, with its cell estimated from like compounds, by learned potentials and a fit to DFT's volumes"}, "ground_state": {"method": "r²SCAN+rVV10", "program": "dft", "energy_above_hull_meV_per_atom": 0, "magnetic_order": "none"}, "notes_on_the_results": {"notes": ["Spin–orbit coupling takes much of HSE06's gap, so this spectrum, which lacks it, may be far from the real one.", "Every transition is moved up by 0.26 eV, which makes the least direct gap 0.90 eV, as in HSE06. That is also its band gap.", "The transition across r²SCAN+rVV10's least direct gap, at A, is allowed: its Kane energy 2|p|²/m is 1.02 eV, as a mean over polarisations (0.00 across c and 3.1 along c).", "Direct absorption that is under 1 per μm, but can still matter in a thick piece, begins at the least direct gap of 0.90 eV.", "Some polarisation reaches 1 per μm at 1.06 eV, and at 1.49 eV all of them do, a spread of 0.42 eV. By axis, it is first reached at 1.49 eV across c and 1.06 eV along c.", "Up to 8 eV, the mean ε₂, smoothed by 0.1 eV, has a peak of 21 at 3.6 eV.", "Light of 589 nm lies above the direct gap, so the index there is the real part of a complex one, which we haven't tested and which can change fast with the wavelength. The mean index rises by 0.3207 from 656 to 486 nm, for an Abbe number of 10.8, which doesn't count, since the crystal absorbs at or near those wavelengths.", "Sunlight (AM1.5G) offers 52.1 mA/cm² above the band gap of 0.90 eV, of which a film 500 nm thick on a mirror, with no reflection at its front, absorbs 37.4. With only the radiative loss of a perfect absorber with that gap, a film's efficiency would be 20.7%.", "Spin–orbit coupling, which is left out, narrows the least direct gap by 0.65 eV, and may move the onsets by as much. A solar cell's efficiency could be far from this one.", "Spin–orbit coupling may invert these bands, which would make this spectrum's edge false."]}, "run_times": {"this_property": ["HSE06 single point with band energies (3 atoms, 240 k-points, bands at 2 k-points): 21 s on 16 vCPUs (AMD EPYC).", "r²SCAN+rVV10 single point with independent-particle optics, 2 runs (3 atoms, 450 k-points): 21 s (1 k-point for the optics, 6 empty bands) and 3.5 min (18 empty bands, k·p interpolation between the k-points) on 4 vCPUs (Intel Xeon).", "Together these used 21 vCPU-minutes."]}}